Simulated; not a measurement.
{"material": "amorphous SiO₂/largely crystalline HfO₂ with an oxide layer of 75% Sc and 25% Ba", "family": "dipole layers between amorphous silica and largely crystalline hafnia", "design": {"dopant": "Ba", "codopant": "Sc", "share": 75}, "added_cations_1e14_per_cm2": {"Ba": 1.81, "Sc": 5.44}, "method": "Learned potentials made this structure. NEP89 quenched the two films, and PET-MAD relaxed them, and then, with every mass set to 25 u, melted the middle of the stack at 5000 K, held it at 3200 K for 4.5 ps, cooled it to 1400 K in 9 ps and then to 100 K, and relaxed it. r²SCAN at 500 eV (PAW, Γ point, dipole correction) then relaxed it for up to 12 steps, towards 0.12 eV/Å. Atoms tagged 0 stayed where the potentials put them, and those tagged 2 moved as one body. The undoped stacks' and crystalline oxides' values were calculated beforehand in the DFT code, with the same PAW files. A threshold shift is the vacuum step of a blank, which is the same stack with a layer of HfO₂, less this stack's.", "check_against_measurements": "This method missed its check: for six elements, differences between mean shifts were 0.32 V off, where 0.25 was allowed and predicting no change gives 0.44. That supports a large change's direction, and not its size. The other quantities are unchecked. No measured shift was compared for Ba. Measured with Sc alone, in other stacks: −0.05 V for a whole film of its oxide, with fixed charge taken out (Adachi et al., ECS Transactions 11(4), 157, 2007).", "limits": "There is no silicon channel, gate metal or fixed charge, and the layer was put at the interface by hand. The potentials have no explicit long-range electrostatics. PET-MAD's energies favour large dipoles more than r²SCAN's do, so it probably exaggerates differences between layers. The slab's free faces can set its gap. The melt's height is fixed by an assumed volume for each oxide, which the added thickness mostly repeats.", "note": "This is one small glass. Its step scatters from glass to glass by 0.6 to 1.2 V, depending on the layer, so only the mean of many is a prediction. A state's shares are as the DFT code divides it among the atoms, and another division would give other shares.", "zero_of_the_shifts": "The blank only adds HfO₂ to HfO₂, which should shift nothing, yet its vacuum step lies 0.26 ± 0.05 V from that of the stack with no layer, for an unknown cause. So the zero of these shifts is unsure by about that much, and those from the blank were mostly more negative than the measured ones.", "threshold_shift_of_all_cells_V": {"mean": -0.555, "standard_error": 0.081, "cells": 128, "mean_from_the_stack_with_no_layer": -0.291}, "r2SCAN": {"vacuum_step_hafnia_less_silica_eV": -1.762, "slab_gap_eV": 4.368, "highest_filled_state_shares": {"O": 0.95, "Si": 0.01, "Hf": 0.02, "Sc": 0.01, "Ba": 0.01}, "lowest_empty_state_shares": {"O": 0.34, "Si": 0.0, "Hf": 0.65, "Sc": 0.0, "Ba": 0.0}, "threshold_shift_V": 0.671, "largest_force_left_eV_per_angstrom": 0.066, "dopants": {"Ba": {"effective_coordination_number": 3.67, "oxygen_bond_angstrom": 2.66, "share_of_its_oxygens_on_Si": 0.43, "share_of_its_oxygens_on_Hf": 0.57}, "Sc": {"effective_coordination_number": 4.72, "oxygen_bond_angstrom": 2.058, "share_of_its_oxygens_on_Si": 0.27, "share_of_its_oxygens_on_Hf": 0.68}}, "Si_O_Si_bridges": 44, "oxygens_on_one_Si": 8, "O_O_bonds": 0}, "structure_from_the_learned_potentials": {"cell_angstrom": [10.5, 10.5, 29.0], "elements": "O O O Si O O Si Si O O O O O O Si O O Si Si O O O Si O O Si Si Si Si O O O Si Si O O O O O O O O O Si O Si O O O O O O Si Si Si O Si O Si O Si O O Si O Si Si O O O O O O O Hf Hf O O O Hf O O O Hf O Hf Hf O O O O Hf O Hf O O Hf O Hf O Hf O O Hf O Hf O O O O O O Hf O O O O Hf Hf Hf O O O O O Hf O Hf O O O Hf Hf Hf O O Hf O Hf O O O O O Sc O Sc O O Sc O Sc O O O O Ba O Ba O Sc Sc O", "tags": "0101010001001100011110011111000000101000011100110011001110000000111100112121111221111222211111112111122221221222211122112221111212112112212211211111111111111111111", "positions_angstrom": [[1.491, 1.993, 8.81], [2.259, 4.189, 10.191], [9.067, 2.102, 5.305], [5.349, 10.439, 13.361], [9.126, 8.83, 7.462], [0.185, 8.49, 17.558], [10.117, 4.784, 8.186], [3.852, 3.66, 6.474], [1.049, 8.034, 7.529], [5.167, 8.637, 10.0], [8.272, 7.332, 5.462], [5.706, 0.946, 8.032], [7.244, 2.072, 9.855], [0.277, 10.169, 9.008], [5.2, 6.271, 7.088], [8.322, 10.027, 5.267], [3.523, 3.583, 8.034], [0.77, 0.939, 9.875], [2.038, 4.307, 11.785], [7.929, 1.435, 12.471], [9.582, 6.76, 12.251], [2.605, 4.09, 5.561], [10.39, 8.672, 8.465], [1.706, 0.506, 11.112], [9.447, 9.366, 11.9], [7.364, 2.494, 11.424], [6.529, 9.041, 10.717], [9.919, 3.489, 10.935], [1.323, 4.971, 5.936], [8.034, 4.657, 5.658], [4.728, 7.453, 6.082], [4.507, 6.543, 8.536], [7.152, 0.854, 8.783], [3.943, 8.838, 6.378], [2.813, 7.582, 10.266], [4.949, 4.838, 6.384], [10.091, 4.599, 9.767], [9.481, 3.463, 7.482], [6.614, 1.457, 5.586], [8.233, 0.871, 7.564], [0.058, 4.29, 5.196], [7.3, 10.032, 9.697], [3.277, 3.49, 12.471], [3.978, 7.918, 9.196], [1.112, 4.947, 7.564], [1.286, 8.006, 5.916], [10.06, 1.926, 10.462], [3.883, 2.209, 10.24], [4.82, 10.1, 5.951], [6.773, 6.34, 7.349], [8.419, 3.748, 11.518], [9.968, 7.806, 9.774], [9.26, 3.594, 5.865], [5.319, 1.043, 6.441], [2.766, 2.942, 9.273], [4.424, 6.93, 12.324], [4.366, 2.497, 11.76], [9.29, 6.03, 7.547], [9.034, 8.709, 5.838], [0.013, 8.662, 5.188], [8.076, 6.075, 6.465], [2.578, 8.879, 5.528], [1.52, 6.485, 5.439], [8.101, 0.973, 5.941], [6.16, 9.677, 12.172], [2.95, 7.189, 11.858], [9.186, 7.932, 11.212], [0.255, 5.891, 15.193], [3.565, 8.89, 7.957], [4.25, 2.17, 6.045], [4.373, 1.095, 12.615], [5.88, 3.096, 11.848], [6.837, 5.369, 23.105], [9.336, 3.131, 18.944], [4.125, 5.606, 23.205], [4.141, 0.15, 19.087], [2.591, 1.503, 19.241], [4.196, 3.88, 18.181], [0.55, 3.725, 12.095], [4.242, 1.704, 23.245], [8.149, 0.255, 23.247], [9.11, 0.487, 18.67], [6.981, 3.846, 19.84], [9.308, 8.969, 19.134], [1.094, 3.277, 17.721], [6.906, 7.297, 22.419], [1.343, 3.562, 21.636], [5.203, 7.319, 23.638], [10.423, 3.486, 23.224], [4.111, 0.905, 17.174], [2.678, 7.07, 20.366], [0.367, 1.602, 18.799], [3.463, 8.977, 18.221], [0.491, 9.978, 15.774], [8.197, 1.375, 20.978], [2.452, 6.272, 17.891], [9.499, 9.077, 23.04], [2.318, 4.249, 20.078], [3.703, 5.485, 19.492], [2.911, 4.114, 15.956], [7.644, 2.027, 19.138], [7.965, 8.055, 23.812], [8.252, 6.179, 21.274], [9.115, 5.106, 22.799], [5.632, 1.953, 21.812], [2.953, 2.504, 17.374], [2.656, 2.113, 22.163], [4.835, 5.393, 21.39], [0.785, 9.912, 19.68], [2.271, 5.019, 22.642], [2.92, 10.495, 23.404], [8.424, 9.01, 21.33], [6.327, 3.875, 21.657], [5.332, 6.179, 18.286], [3.402, 9.902, 20.978], [6.083, 0.516, 19.638], [10.198, 6.766, 23.285], [4.114, 8.933, 22.874], [6.588, 7.518, 17.365], [7.321, 0.122, 16.295], [4.572, 3.654, 23.719], [5.433, 0.014, 23.365], [7.96, 3.293, 22.703], [7.159, 1.865, 17.184], [0.034, 7.246, 19.882], [9.248, 5.625, 19.507], [4.83, 7.104, 15.865], [9.326, 1.798, 22.582], [9.936, 8.426, 14.751], [0.147, 0.349, 23.192], [8.063, 7.196, 18.88], [4.575, 5.178, 16.498], [6.769, 0.113, 21.739], [1.797, 8.1, 18.82], [1.1, 0.874, 17.046], [2.818, 7.347, 23.1], [1.628, 0.217, 21.671], [5.827, 9.325, 16.922], [1.235, 6.824, 21.893], [5.74, 8.768, 21.472], [0.332, 1.817, 20.992], [10.414, 5.027, 21.169], [0.777, 8.793, 22.008], [9.043, 0.454, 15.307], [1.237, 5.056, 16.784], [9.888, 5.579, 17.618], [2.33, 10.254, 12.83], [0.796, 0.324, 13.906], [7.648, 6.578, 15.992], [3.985, 8.98, 16.005], [6.37, 0.326, 14.531], [9.281, 0.227, 13.259], [8.251, 8.987, 17.236], [1.999, 5.858, 12.257], [1.997, 8.27, 12.653], [4.115, 9.618, 14.0], [8.322, 3.838, 16.023], [2.082, 8.873, 15.63], [6.427, 6.199, 13.394], [5.957, 4.424, 15.44], [0.461, 7.115, 13.606], [9.504, 7.226, 16.323], [7.534, 7.79, 10.999]]}, "structure_after_r2SCAN": {"cell_angstrom": [10.5, 10.5, 29.0], "elements": "O O O Si O O Si Si O O O O O O Si O O Si Si O O O Si O O Si Si Si Si O O O Si Si O O O O O O O O O Si O Si O O O O O O Si Si Si O Si O Si O Si O O Si O Si Si O O O O O O O Hf Hf O O O Hf O O O Hf O Hf Hf O O O O Hf O Hf O O Hf O Hf O Hf O O Hf O Hf O O O O O O Hf O O O O Hf Hf Hf O O O O O Hf O Hf O O O Hf Hf Hf O O Hf O Hf O O O O O Sc O Sc O O Sc O Sc O O O O Ba O Ba O Sc Sc O", "tags": "0101010001001100011110011111000000101000011100110011001110000000111100112121111221111222211111112111122221221222211122112221111212112112212211211111111111111111111", "positions_angstrom": [[1.491, 1.993, 8.81], [2.225, 4.188, 10.17], [9.067, 2.102, 5.305], [5.245, 10.384, 13.192], [9.126, 8.83, 7.462], [-0.215, 8.352, 17.155], [10.117, 4.784, 8.186], [3.852, 3.66, 6.474], [1.049, 8.034, 7.529], [5.013, 8.668, 10.016], [8.272, 7.332, 5.462], [5.706, 0.946, 8.032], [7.223, 2.084, 9.834], [0.277, 10.152, 9.024], [5.2, 6.271, 7.088], [8.322, 10.027, 5.267], [3.523, 3.583, 8.034], [0.748, 0.944, 9.874], [1.984, 4.282, 11.76], [7.669, 1.49, 12.49], [9.374, 6.655, 12.087], [2.605, 4.09, 5.561], [10.39, 8.672, 8.465], [1.672, 0.544, 11.124], [9.186, 9.276, 11.731], [7.286, 2.562, 11.382], [6.444, 8.985, 10.617], [9.899, 3.451, 10.914], [1.323, 4.971, 5.936], [8.034, 4.657, 5.658], [4.728, 7.453, 6.082], [4.507, 6.543, 8.536], [7.152, 0.854, 8.783], [3.943, 8.838, 6.378], [2.664, 7.487, 10.115], [4.949, 4.838, 6.384], [10.069, 4.585, 9.767], [9.481, 3.463, 7.482], [6.614, 1.457, 5.586], [8.233, 0.871, 7.564], [0.058, 4.29, 5.196], [7.236, 10.01, 9.659], [3.264, 3.524, 12.445], [3.899, 7.89, 9.171], [1.112, 4.947, 7.564], [1.286, 8.006, 5.916], [9.998, 1.911, 10.391], [3.881, 2.233, 10.214], [4.82, 10.1, 5.951], [6.773, 6.34, 7.349], [8.414, 3.735, 11.527], [9.936, 7.737, 9.703], [9.26, 3.594, 5.865], [5.319, 1.043, 6.441], [2.752, 2.944, 9.262], [4.196, 7.021, 12.247], [4.384, 2.585, 11.706], [9.29, 6.03, 7.547], [9.034, 8.709, 5.838], [0.013, 8.662, 5.188], [8.076, 6.075, 6.465], [2.578, 8.879, 5.528], [1.52, 6.485, 5.439], [8.101, 0.973, 5.941], [6.16, 9.547, 12.122], [2.73, 7.18, 11.72], [9.022, 7.832, 11.048], [-0.072, 5.921, 14.916], [3.565, 8.89, 7.957], [4.25, 2.17, 6.045], [4.615, 1.22, 12.514], [5.849, 3.333, 11.707], [6.354, 5.246, 22.707], [8.878, 3.022, 18.646], [3.642, 5.483, 22.807], [3.678, 0.012, 18.668], [2.186, 1.377, 18.877], [3.704, 3.747, 17.784], [0.53, 3.637, 12.08], [3.759, 1.58, 22.847], [7.666, 0.131, 22.849], [8.551, 0.358, 18.194], [6.552, 3.811, 19.463], [8.828, 8.771, 18.814], [0.582, 3.096, 17.331], [6.424, 7.173, 22.021], [0.86, 3.439, 21.238], [4.72, 7.196, 23.24], [9.94, 3.363, 22.826], [3.61, 0.734, 16.734], [2.207, 6.925, 20.001], [-0.139, 1.462, 18.432], [2.902, 8.875, 17.784], [0.054, 9.883, 15.53], [7.738, 1.233, 20.577], [1.969, 6.16, 17.531], [9.016, 8.953, 22.642], [1.805, 4.117, 19.661], [3.225, 5.334, 19.097], [2.415, 3.977, 15.59], [7.156, 1.977, 18.781], [7.483, 7.931, 23.414], [7.769, 6.056, 20.876], [8.632, 4.982, 22.401], [5.149, 1.829, 21.414], [2.452, 2.346, 16.982], [2.173, 1.989, 21.765], [4.352, 5.27, 20.992], [0.237, 9.818, 19.303], [1.788, 4.895, 22.244], [2.437, 10.372, 23.006], [7.941, 8.886, 20.932], [5.844, 3.751, 21.259], [4.854, 6.009, 17.92], [2.902, 9.746, 20.556], [5.617, 0.435, 19.241], [9.715, 6.642, 22.887], [3.632, 8.81, 22.476], [6.094, 7.346, 16.986], [7.009, -0.003, 16.26], [4.089, 3.53, 23.322], [4.95, -0.11, 22.967], [7.477, 3.17, 22.305], [6.661, 1.865, 16.856], [-0.466, 7.112, 19.485], [8.699, 5.385, 19.109], [4.37, 7.05, 15.598], [8.844, 1.675, 22.184], [9.421, 8.417, 14.456], [-0.336, 0.225, 22.794], [7.56, 6.976, 18.507], [4.086, 5.056, 16.1], [6.286, -0.01, 21.341], [1.319, 7.941, 18.478], [0.774, 0.725, 16.766], [2.335, 7.223, 22.702], [1.146, 0.093, 21.273], [5.384, 9.232, 16.773], [0.752, 6.7, 21.495], [5.257, 8.644, 21.074], [-0.142, 1.692, 20.592], [9.924, 4.893, 20.766], [0.294, 8.669, 21.61], [8.709, 0.434, 15.284], [0.751, 4.921, 16.462], [9.383, 5.396, 17.232], [1.94, 10.151, 12.876], [0.242, 0.284, 13.681], [7.182, 6.467, 15.573], [3.582, 8.965, 15.706], [6.274, 0.046, 14.41], [8.74, -0.038, 13.216], [7.829, 8.741, 16.944], [1.858, 5.833, 12.198], [1.682, 8.255, 12.36], [3.888, 9.699, 13.738], [7.839, 3.549, 15.385], [1.703, 8.935, 14.969], [6.247, 6.086, 13.002], [5.474, 4.319, 15.058], [0.208, 7.189, 13.426], [9.025, 7.085, 15.981], [7.383, 7.66, 10.749]]}, "run_times": ["melt and quench of 2 cells with the learned potential PET-MAD, 64 runs (163 atoms): 2,089 to 5,390 s each on 4 vCPUs (AMD EPYC, Intel Xeon).", "r²SCAN relaxation, 128 runs (163 atoms): 116 to 1,160 s each on 16 vCPUs (AMD EPYC, Intel Xeon).", "HSE06 single point, 4 runs (163 atoms): 442 to 1,558 s each on 16 vCPUs (AMD EPYC, Intel Xeon)."]}